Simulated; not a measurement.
{"formula": "SrCO3", "space_group": "R-3c", "property": "refractive index and optical absorption", "method": {"name": "r²SCAN by independent particles, moved to HSE06's gap, without excitons, local fields, phonons or spin–orbit coupling", "program": "dft", "known_error": "In our tests on 54 crystals with direct gaps over 1.2 eV, it missed the refractive index measured below the gap by 3% on average, while Abbe numbers were about a quarter too high, and absorption near the edge was often only half the measured."}, "notes": ["Local fields, which are strong in a molecule or a molecular ion, would lower the index most along its bonds, and can halve the birefringence, though they hardly changed a carbonate's.", "The onsets share the error of HSE06's gap. In our tests on 19 crystals other than halides to which it gave over 6 eV, HSE06 missed the measured gap, mostly an edge of absorption, by 0.65 eV on average, and was usually too narrow.", "The remaining notes are on the crystal's structure and ground state.", "The gap in r²SCAN is typically 20 to 30% too narrow, by our tests."], "structure": {"cell": {"a": 5.205, "c": 18.419}, "sites": [["Sr", "6b", 0, 0, 0], ["C", "6a", 0, 0, 0.25], ["O", "18e", 0.2473, 0, 0.25]], "relaxed_in": "r²SCAN", "starting_structure": "a calculated one from the Materials Project"}, "values": {"refractive_index_at_long_wavelengths": 1.59, "electronic_permittivity": 2.52, "refractive_index_at_589_nm": 1.6, "refractive_index_at_589_nm_by_polarisation": {"across c": 1.65, "along c": 1.5}, "birefringence_at_long_wavelengths": 0.14, "birefringence_at_589_nm": 0.148, "abbe_number": 65, "onset_of_direct_absorption_at_1_per_μm_eV": 7.22, "onset_above_band_gap_eV": 0.66, "onset_of_direct_absorption_at_10_per_μm_eV": 8.26, "direct_absorption_at_589_nm_per_μm": 0, "efficiency_of_an_ideal_solar_cell_0.5_μm_thick_by_direct_absorption_percent": 0.0}, "measured": ["Measured on SrCO3 (aragonite type, Pnma): refractive index 1.62 (average over the principal directions).", "Measured on SrCO3 (Pnma): refractive index 1.61 (at 589 nm).", "Measured on SrCO3 (strontianite, Pnma): size of the birefringence 0.15 (single crystal, at 589 nm).", "Measured on SrCO3 (strontianite, Pnma): size of the birefringence 0.148 (at 589 nm)."], "ground_state": {"method": "r²SCAN", "program": "dft", "energy_above_hull_meV_per_atom": 53, "magnetic_order": "none"}, "notes_on_the_results": {"notes": ["Every transition is moved up by 1.22 eV, which makes the least direct gap 6.69 eV, as in HSE06. The band gap in HSE06 is 6.56 eV, and without phonons nothing is absorbed between the two.", "The transition across r²SCAN's least direct gap, at Γ, is weak: its Kane energy 2|p|²/m is 0.05 eV, as a mean over polarisations (0.00 across c and 0.16 along c). The first transition at that point whose mean Kane energy is 1 eV or more lies 1.38 eV higher.", "Direct absorption that is under 1 per μm, but can still matter in a thick piece, begins at the least direct gap of 6.69 eV.", "Some polarisation reaches 1 per μm at 7.21 eV, and at 7.50 eV all of them do, a spread of 0.29 eV. By axis, it is first reached at 7.21 eV across c and 7.50 eV along c.", "Up to 14 eV, the mean ε₂, smoothed by 0.1 eV, has peaks of 5.0 at 9.0 eV and 2.3 at 10.3 eV.", "The remaining notes are on the crystal's structure and ground state.", "The crystal lies 53 meV per atom above another structure of this formula, a measured one (COD 9008198) in space group Pnma."]}, "run_times": {"this_property": ["HSE06 single point with band energies (10 atoms, 36 k-points, bands at 2 k-points): 11 s on 16 vCPUs (Intel Xeon).", "r²SCAN single point with independent-particle optics (10 atoms, 162 k-points, 81-point k-mesh for the optics, 74 bands, k·p interpolation between the k-points): 24 s on 4 vCPUs (Intel Xeon).", "r²SCAN single point with independent-particle optics (10 atoms, 162 k-points, 1 k-point for the optics, 30 empty bands): 10 s on 4 vCPUs (Intel Xeon).", "Together these used 5.2 vCPU-minutes."]}}